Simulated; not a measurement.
{"material": "amorphous SiO₂/largely crystalline HfO₂ with an oxide layer of 50% Lu and 50% Y", "family": "dipole layers between amorphous silica and largely crystalline hafnia", "design": {"dopant": "Lu", "codopant": "Y", "share": 50}, "added_cations_1e14_per_cm2": {"Lu": 3.63, "Y": 3.63}, "method": "Learned potentials made this structure. NEP89 quenched the two films, and PET-MAD relaxed them, and then, with every mass set to 25 u, melted the middle of the stack at 5000 K, held it at 3200 K for 4.5 ps, cooled it to 1400 K in 9 ps and then to 100 K, and relaxed it. r²SCAN at 500 eV (PAW, Γ point, dipole correction) then relaxed it for up to 12 steps, towards 0.12 eV/Å. Atoms tagged 0 stayed where the potentials put them, and those tagged 2 moved as one body. The undoped stacks' and crystalline oxides' values were calculated beforehand in the DFT code, with the same PAW files. A threshold shift is the vacuum step of a blank, which is the same stack with a layer of HfO₂, less this stack's.", "check_against_measurements": "This method missed its check: for six elements, differences between mean shifts were 0.32 V off, where 0.25 was allowed and predicting no change gives 0.44. That supports a large change's direction, and not its size. The other quantities are unchecked. No measured shift was compared for Lu. Measured with Y alone, in other stacks: −0.14 V for 0.1 nm of its oxide, and −0.22 V for 0.7 nm (Zheng et al., IEEE Transactions on Electron Devices, 2022).", "limits": "There is no silicon channel, gate metal or fixed charge, and the layer was put at the interface by hand. The potentials have no explicit long-range electrostatics. PET-MAD's energies favour large dipoles more than r²SCAN's do, so it probably exaggerates differences between layers. The slab's free faces can set its gap. The melt's height is fixed by an assumed volume for each oxide, which the added thickness mostly repeats.", "note": "This is one small glass. Its step scatters from glass to glass by 0.6 to 1.2 V, depending on the layer, so only the mean of many is a prediction. A state's shares are as the DFT code divides it among the atoms, and another division would give other shares.", "zero_of_the_shifts": "The blank only adds HfO₂ to HfO₂, which should shift nothing, yet its vacuum step lies 0.26 ± 0.05 V from that of the stack with no layer, for an unknown cause. So the zero of these shifts is unsure by about that much, and those from the blank were mostly more negative than the measured ones.", "threshold_shift_of_all_cells_V": {"mean": -0.373, "standard_error": 0.077, "cells": 128, "mean_from_the_stack_with_no_layer": -0.108}, "r2SCAN": {"vacuum_step_hafnia_less_silica_eV": -1.632, "slab_gap_eV": 4.201, "highest_filled_state_shares": {"Si": 0.03, "O": 0.92, "Hf": 0.01, "Lu": 0.04, "Y": 0.0}, "lowest_empty_state_shares": {"Si": 0.0, "O": 0.4, "Hf": 0.6, "Lu": 0.0, "Y": 0.0}, "threshold_shift_V": -0.39, "largest_force_left_eV_per_angstrom": 0.084, "dopants": {"Lu": {"effective_coordination_number": 4.9, "oxygen_bond_angstrom": 2.159, "share_of_its_oxygens_on_Si": 0.47, "share_of_its_oxygens_on_Hf": 0.53}, "Y": {"effective_coordination_number": 5.71, "oxygen_bond_angstrom": 2.28, "share_of_its_oxygens_on_Si": 0.32, "share_of_its_oxygens_on_Hf": 0.73}}, "Si_O_Si_bridges": 41, "oxygens_on_one_Si": 14, "O_O_bonds": 0}, "structure_from_the_learned_potentials": {"cell_angstrom": [10.5, 10.5, 29.0], "elements": "Si O Si O Si O Si Si O O O Si O Si O O O Si O O O O Si O Si O O O O Si O O O O O O Si Si Si Si Si O O O O O Si O O O O O O O O O Si O O O Si Si O O O Si O Si O O Si Si O O Hf Hf O O Hf O Hf O O O O Hf Hf O Hf O Hf O O Hf O O O O O Hf O Hf O O O O Hf O O O O Hf O O Hf O O Hf Hf O O Hf O Hf Hf O Hf O O O Hf O O O Hf O O O O O O Hf Hf O O Lu O Lu Y O O Lu Y O O O Y Y O O Lu O O O", "tags": "01010000111111011111110110011001001011101000011110000010000101001101001012122112212112211222111221112121111122121111221112221212122122122212122211111111111111111111", "positions_angstrom": [[3.743, 9.258, 7.2], [6.034, 2.416, 10.754], [0.996, 9.025, 6.358], [3.446, 2.52, 11.057], [5.669, 6.847, 7.366], [3.729, 0.395, 7.413], [1.188, 6.043, 6.039], [9.689, 3.949, 5.807], [7.736, 1.406, 12.526], [5.796, 10.39, 11.531], [7.673, 7.869, 10.577], [8.737, 1.011, 9.226], [1.839, 7.238, 10.008], [0.691, 6.482, 10.839], [6.398, 7.084, 8.791], [5.181, 6.989, 11.513], [4.986, 1.822, 13.086], [5.592, 5.471, 11.286], [0.263, 5.109, 10.014], [8.924, 10.019, 9.863], [4.693, 4.63, 10.214], [1.841, 5.235, 14.737], [3.985, 4.706, 6.16], [9.258, 1.067, 15.933], [2.595, 3.829, 15.182], [5.349, 4.508, 5.234], [6.988, 3.467, 7.068], [9.031, 2.081, 10.392], [5.527, 8.561, 16.545], [10.188, 5.199, 8.473], [9.614, 4.097, 7.434], [1.064, 8.999, 13.016], [8.946, 6.193, 8.757], [3.477, 3.138, 6.398], [0.987, 6.144, 12.388], [4.702, 2.614, 8.48], [6.185, 1.368, 11.993], [8.949, 8.808, 10.922], [4.687, 3.017, 10.077], [4.295, 1.884, 7.096], [9.238, 1.873, 12.008], [2.595, 9.152, 6.05], [4.532, 5.652, 7.41], [8.241, 4.316, 5.102], [0.747, 9.041, 7.969], [4.309, 7.858, 14.202], [5.64, 7.946, 15.082], [10.101, 7.705, 10.814], [10.402, 0.691, 12.142], [8.18, 1.117, 6.064], [0.695, 7.567, 5.691], [9.844, 1.242, 8.073], [0.072, 10.287, 5.87], [0.232, 5.026, 5.221], [1.511, 9.817, 10.458], [2.716, 5.594, 5.635], [6.854, 4.629, 5.916], [5.634, 1.477, 6.283], [7.288, 1.22, 8.474], [0.888, 8.054, 15.662], [9.772, 1.103, 6.422], [1.26, 10.292, 12.025], [5.046, 8.304, 6.863], [3.22, 8.6, 8.593], [7.144, 5.358, 10.658], [7.62, 6.517, 9.645], [6.85, 6.189, 6.426], [1.758, 8.7, 9.279], [0.929, 5.877, 7.65], [10.278, 2.436, 5.623], [3.404, 1.997, 12.624], [7.044, 1.832, 6.978], [7.037, 1.325, 19.878], [3.092, 3.03, 21.885], [5.638, 1.177, 18.536], [1.843, 6.522, 23.472], [5.946, 4.776, 23.896], [8.576, 9.142, 12.444], [2.864, 10.198, 19.688], [0.697, 4.772, 23.898], [1.844, 3.024, 23.472], [4.281, 1.252, 20.278], [8.341, 3.023, 21.886], [6.776, 9.896, 18.305], [7.379, 3.272, 14.49], [9.755, 8.272, 22.368], [7.093, 3.024, 23.472], [4.33, 6.474, 18.251], [3.213, 3.042, 19.789], [0.699, 8.272, 23.892], [4.506, 8.276, 22.367], [5.62, 10.026, 22.082], [6.339, 6.421, 15.122], [5.859, 4.449, 14.616], [5.524, 4.737, 12.736], [0.699, 1.274, 23.895], [8.34, 6.527, 21.885], [8.806, 8.22, 16.12], [9.487, 8.225, 20.193], [5.484, 8.265, 18.582], [3.14, 4.778, 23.844], [8.273, 6.541, 19.731], [0.369, 6.52, 22.082], [1.408, 9.605, 18.434], [3.88, 8.264, 20.1], [4.311, 4.836, 20.242], [0.179, 8.196, 17.544], [9.61, 1.1, 20.141], [0.371, 3.024, 22.082], [3.09, 10.023, 21.884], [9.5, 2.98, 17.979], [9.756, 4.772, 22.369], [4.722, 3.056, 18.371], [7.018, 4.764, 19.702], [8.314, 2.808, 16.163], [9.561, 4.913, 20.216], [8.39, 1.278, 23.843], [1.842, 10.022, 23.469], [8.227, 9.928, 19.798], [9.506, 4.594, 15.889], [9.046, 6.472, 14.195], [9.756, 1.275, 22.368], [5.948, 1.274, 23.897], [7.092, 6.525, 23.471], [5.674, 4.933, 18.312], [3.141, 8.274, 23.842], [2.91, 6.349, 19.697], [3.14, 1.276, 23.837], [6.917, 4.472, 16.745], [8.387, 4.775, 23.84], [4.506, 4.776, 22.368], [6.884, 8.185, 20.085], [8.391, 8.275, 23.844], [8.34, 10.026, 21.886], [8.226, 6.22, 16.177], [5.62, 3.025, 22.083], [3.091, 6.525, 21.885], [5.949, 8.277, 23.895], [1.944, 1.547, 19.287], [0.367, 10.023, 22.082], [9.329, 9.817, 18.042], [4.508, 1.274, 22.366], [7.094, 10.025, 23.473], [5.62, 6.526, 22.081], [6.732, 8.933, 14.363], [6.305, 8.584, 12.236], [1.465, 6.844, 18.395], [8.383, 3.052, 19.806], [7.62, 10.084, 16.31], [2.557, 0.611, 12.56], [9.761, 3.163, 12.771], [10.347, 4.83, 13.795], [2.253, 7.335, 14.014], [6.913, 6.731, 18.004], [2.668, 2.925, 13.768], [6.772, 1.648, 16.918], [0.152, 1.065, 18.062], [0.448, 4.716, 17.794], [9.448, 6.451, 17.89], [1.924, 4.504, 19.402], [9.671, 8.447, 14.149], [4.285, 10.117, 18.324], [4.157, 4.11, 15.569], [1.708, 3.296, 16.433]]}, "structure_after_r2SCAN": {"cell_angstrom": [10.5, 10.5, 29.0], "elements": "Si O Si O Si O Si Si O O O Si O Si O O O Si O O O O Si O Si O O O O Si O O O O O O Si Si Si Si Si O O O O O Si O O O O O O O O O Si O O O Si Si O O O Si O Si O O Si Si O O Hf Hf O O Hf O Hf O O O O Hf Hf O Hf O Hf O O Hf O O O O O Hf O Hf O O O O Hf O O O O Hf O O Hf O O Hf Hf O O Hf O Hf Hf O Hf O O O Hf O O O Hf O O O O O O Hf Hf O O Lu O Lu Y O O Lu Y O O O Y Y O O Lu O O O", "tags": "01010000111111011111110110011001001011101000011110000010000101001101001012122112212112211222111221112121111122121111221112221212122122122212122211111111111111111111", "positions_angstrom": [[3.743, 9.258, 7.2], [6.085, 2.435, 10.744], [0.996, 9.025, 6.358], [3.497, 2.446, 11.045], [5.669, 6.847, 7.366], [3.729, 0.395, 7.413], [1.188, 6.043, 6.039], [9.689, 3.949, 5.807], [7.784, 1.27, 12.461], [5.788, 10.387, 11.41], [7.698, 7.816, 10.569], [8.738, 0.966, 9.209], [1.826, 7.202, 9.935], [0.726, 6.44, 10.811], [6.398, 7.084, 8.791], [5.142, 6.963, 11.377], [5.066, 1.761, 13.062], [5.549, 5.441, 11.218], [0.262, 5.07, 10.008], [8.932, 9.946, 9.787], [4.65, 4.596, 10.162], [1.966, 5.089, 14.728], [3.985, 4.706, 6.16], [9.387, 0.878, 15.58], [2.702, 3.671, 15.154], [5.349, 4.508, 5.234], [6.988, 3.467, 7.068], [9.081, 1.996, 10.391], [5.633, 8.36, 16.356], [10.188, 5.199, 8.473], [9.614, 4.097, 7.434], [1.214, 8.879, 12.947], [8.946, 6.193, 8.757], [3.477, 3.138, 6.398], [1.123, 6.066, 12.327], [4.702, 2.614, 8.48], [6.24, 1.328, 11.927], [8.97, 8.767, 10.881], [4.713, 2.986, 10.067], [4.295, 1.884, 7.096], [9.302, 1.726, 11.99], [2.595, 9.152, 6.05], [4.532, 5.652, 7.41], [8.241, 4.316, 5.102], [0.747, 9.041, 7.969], [4.456, 7.758, 13.983], [5.766, 7.768, 14.899], [10.123, 7.647, 10.874], [10.472, 0.559, 12.122], [8.18, 1.117, 6.064], [0.695, 7.567, 5.691], [9.844, 1.242, 8.073], [0.072, 10.287, 5.87], [0.232, 5.026, 5.221], [1.549, 9.787, 10.424], [2.716, 5.594, 5.635], [6.854, 4.629, 5.916], [5.634, 1.477, 6.283], [7.288, 1.22, 8.474], [1.019, 7.866, 15.515], [9.772, 1.103, 6.422], [1.351, 10.202, 12.001], [5.046, 8.304, 6.863], [3.22, 8.6, 8.593], [7.113, 5.311, 10.617], [7.607, 6.48, 9.629], [6.85, 6.189, 6.426], [1.76, 8.68, 9.252], [0.929, 5.877, 7.65], [10.278, 2.436, 5.623], [3.48, 1.902, 12.592], [7.044, 1.832, 6.978], [7.217, 1.102, 19.618], [3.308, 2.803, 21.597], [5.818, 0.952, 18.274], [2.06, 6.294, 23.183], [6.163, 4.549, 23.607], [8.61, 9.136, 12.387], [3.052, 9.987, 19.418], [0.913, 4.545, 23.61], [2.06, 2.797, 23.183], [4.481, 1.035, 20.003], [8.558, 2.796, 21.597], [6.961, 9.676, 18.055], [7.464, 3.152, 14.243], [9.972, 8.045, 22.079], [7.31, 2.797, 23.184], [4.483, 6.261, 17.984], [3.408, 2.822, 19.502], [0.916, 8.045, 23.603], [4.722, 8.049, 22.079], [5.837, 9.798, 21.794], [6.45, 6.253, 14.935], [5.932, 4.274, 14.481], [5.452, 4.714, 12.664], [0.915, 1.047, 23.606], [8.557, 6.3, 21.596], [8.932, 8.023, 15.92], [9.702, 8.015, 19.872], [5.664, 8.052, 18.355], [3.356, 4.55, 23.555], [8.43, 6.329, 19.462], [0.586, 6.293, 21.794], [1.586, 9.412, 18.188], [4.085, 8.051, 19.845], [4.526, 4.614, 19.961], [0.309, 8.014, 17.382], [9.815, 0.899, 19.869], [0.588, 2.797, 21.793], [3.306, 9.796, 21.595], [9.63, 2.736, 17.695], [9.973, 4.545, 22.08], [4.918, 2.828, 18.108], [7.21, 4.544, 19.424], [8.463, 2.612, 15.862], [9.781, 4.678, 19.894], [8.607, 1.05, 23.555], [2.059, 9.795, 23.18], [8.444, 9.747, 19.511], [9.65, 4.41, 15.701], [9.15, 6.281, 13.995], [9.973, 1.048, 22.079], [6.164, 1.047, 23.608], [7.308, 6.298, 23.182], [5.822, 4.719, 18.068], [3.357, 8.047, 23.554], [3.092, 6.137, 19.435], [3.356, 1.049, 23.548], [7.054, 4.279, 16.494], [8.604, 4.548, 23.552], [4.722, 4.548, 22.08], [7.092, 7.976, 19.842], [8.608, 8.048, 23.555], [8.556, 9.799, 21.598], [8.358, 6.029, 15.952], [5.836, 2.798, 21.795], [3.307, 6.298, 21.596], [6.165, 8.05, 23.606], [2.145, 1.331, 19.018], [0.584, 9.796, 21.793], [9.519, 9.692, 17.752], [4.724, 1.047, 22.078], [7.31, 9.798, 23.184], [5.836, 6.299, 21.792], [6.848, 8.778, 14.209], [6.257, 8.561, 12.123], [1.594, 6.649, 18.228], [8.545, 2.814, 19.52], [7.778, 9.91, 16.049], [2.655, 0.507, 12.532], [9.859, 2.992, 12.762], [10.516, 4.678, 13.683], [2.401, 7.19, 13.929], [7.056, 6.522, 17.77], [2.729, 2.808, 13.727], [6.949, 1.455, 16.664], [0.393, 0.911, 17.729], [0.536, 4.534, 17.7], [9.58, 6.257, 17.66], [2.128, 4.302, 19.181], [9.789, 8.258, 13.944], [4.456, 9.915, 18.057], [4.266, 3.954, 15.526], [1.825, 3.056, 16.371]]}, "run_times": ["melt and quench of 2 cells with the learned potential PET-MAD, 64 runs (164 atoms): 2,047 to 5,212 s each on 4 vCPUs (AMD EPYC, Intel Xeon).", "r²SCAN relaxation, 128 runs (164 atoms): 135 to 1,045 s each on 16 vCPUs (AMD EPYC, Intel Xeon).", "HSE06 single point, 4 runs (164 atoms): 810 to 1,024 s each on 16 vCPUs (Intel Xeon)."]}